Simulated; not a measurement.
{"formula": "CsInPu2Cl8", "space_group": "P2/m", "property": "magnetic ground state among collinear orders", "method": {"name": "r²SCAN+rVV10", "program": "dft", "known_error": "On compounds of Ce, Yb and the actinides in our tests, it told rightly whether a magnet has a net moment or is an antiferromagnet in 29 of 41, and gave moments to 30 of 43 that have no magnetic order."}, "notes": ["The moments are spins alone, and a site's is that within a sphere whose radius is about 0.4 of its atom's shortest bond.", "The values with spin–orbit coupling rest on a further run, with no atom moved and the spins started along c. All the others leave it out. A small change in an actinide's spin doesn't show that the coupling matters little.", "A partly filled 5f shell has several states in r²SCAN, and a calculation can end in one that is up to 0.1 eV per atom above the lowest, with another gap and another ranking of the magnetic orders.", "The moments on plutonium are the spins alone, without the orbital moment, which opposes the spin and is usually as large or larger. The real moments on plutonium, and their order, may be quite different, or they may vanish. With five 5f electrons plutonium's real moment is about 1 μB at most, and with six it is zero, so a larger spin here doesn't mean a larger real moment.", "r²SCAN puts the filled 5f levels of plutonium too high and the empty ones too low, so the real gap may be much wider than r²SCAN's, as it was by 1.5 to 2 eV in our tests of three dioxides.", "With spin–orbit coupling a gap in r²SCAN+rVV10 is usually too narrow, so it needn't be nearer the real one than the gap without."], "caution": "Some of these results are doubtful; see the notes after them.", "structure": {"cell": {"a": 5.95, "b": 8.571, "c": 7.96, "beta": 88.34}, "sites": [["Cs", "1a", 0, 0, 0], ["In", "1b", 0, 0.5, 0], ["Pu", "2l", 0.5, 0.2542, 0.5], ["Cl", "2m", 0.2491, 0, 0.6115], ["Cl", "2n", 0.2425, 0.5, 0.6236], ["Cl", "4o", 0.291, 0.2675, 0.2094]], "relaxed_in": "r²SCAN+rVV10", "starting_structure": "a calculated one from the Alexandria database"}, "values": {"magnetic_order": "antiferromagnetic", "kind_of_order_is_decided_in_this_method": true, "net_moment_μB_per_formula_unit": 0.0, "site_moments_μB": {"Pu": [4.68, -4.68]}, "with_spin_orbit": {"sizes_of_spin_moments_μB": {"Pu": 4.51}}, "without_it_on_the_same_k_points": {"sizes_of_spin_moments_μB": {"Pu": 4.68}}, "list_of_orders": [{"order": "spins opposed in all of the Pu–Pu pairs at 4.21 Å, all at 4.36 Å, all at 5.95 Å and all at 7.96 Å", "energy_meV_per_magnetic_atom": -1.8}, {"order": "the ground state's order (spins opposed in all of the Pu–Pu pairs at 4.21 Å, all at 4.36 Å, none at 5.95 Å and none at 7.96 Å)", "energy_meV_per_magnetic_atom": -1.7}, {"order": "spins opposed in all of the Pu–Pu pairs at 4.21 Å, all at 4.36 Å, all at 5.95 Å and none at 7.96 Å", "energy_meV_per_magnetic_atom": -1.7}, {"order": "spins opposed in all of the Pu–Pu pairs at 4.21 Å, all at 4.36 Å, none at 5.95 Å and all at 7.96 Å", "energy_meV_per_magnetic_atom": -1.6}, {"order": "parallel spins", "energy_meV_per_magnetic_atom": 0}]}, "ground_state": {"method": "r²SCAN+rVV10", "program": "dft", "energy_above_hull_meV_per_atom": 108}, "notes_on_the_results": {"notes": ["By their coarse meshes of k-points, the list's energies can be several meV off.", "The crystal's relaxation moved far from the starting structure.", "Spins are opposed in all of the Pu–Pu pairs at 4.21 Å and in all at 4.36 Å. The spins form alternating (010) layers, 4.4 Å apart.", "This is the lowest state found from 21 collinear starts. The list's distances and energies, per Pu, are from rougher runs with fewer k-points, on the structure relaxed from parallel spins. With the full k-points, and relaxed only where that promised a gain, this state lies 1.6 meV per Pu below parallel spins. Relaxing this order promised next to no gain, so its structure is the one to which the parallel start relaxed. The order that is lowest in the list has no final run to set against this one, so the pattern of the opposed spins is in doubt. The list leaves out further states, from −1.2 up.", "A run with spin–orbit coupling can settle in several states, so it was started both afresh and from the saved density of a run without the coupling. The start from the density gives the values with the coupling, since it ended 38 meV per Pu atom below the fresh start, which had a gap of 0.88 eV. These starts can't rule out a still lower state. Each run that read the density was on the DFT code, and its time includes a repeat of the run that saved it."]}}